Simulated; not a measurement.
{"formula": "Pb4Zr3TiO12", "space_group": "Pm", "property": "surface energy and band edges", "of": {"face": "(0 0 1)", "terminations": ["half a plane of O, with 2 O at 0.13 Å and 2 Pb at 1.14 Å beneath it as cut", "half a plane of O, with O at 1.26 Å beneath it as cut"]}, "method": {"name": "r²SCAN on a slab", "program": "dft"}, "notes": ["The cut leaves half of one plane on each side, and a face that ends in a whole plane can have very different values.", "The slab's two sides differ, so its energy and stress are their means, and any pair of numbers is in the order of the terminations.", "The slab is bare and stoichiometric. A learned potential (PET-OMat) chose its cut.", "The values leave out spin–orbit coupling.", "The remaining notes are on the crystal's structure and ground state.", "In a wide-gap oxide of Ti, V, Nb, Ta, Mo or W, the gap in r²SCAN is typically 0 to 15% below the measured edge of absorption, by our tests.", "With spin–orbit coupling a gap in r²SCAN is usually too narrow, so it needn't be nearer the real one than the gap without."], "caution": "Some of these results are doubtful; see the notes after them.", "values": {"mean_surface_energy_J_per_m2": null, "ionisation_energy_eV": null, "electron_affinity_eV": null}, "structure": {"cell": {"a": 4.212, "b": 11.591, "c": 5.823, "beta": 91.01}, "sites": [["Pb", "1a", 0, 0, 0], ["Pb", "1b", -0.0028, 0.5, -0.0048], ["Pb", "2c", 0.9923, 0.2619, 0.4875], ["Zr", "1a", 0.5539, 0, 0.4537], ["Zr", "2c", 0.552, 0.2543, 0.9497], ["Ti", "1b", 0.532, 0.5, 0.451], ["O", "1a", 0.0767, 0, 0.4091], ["O", "1b", 0.1089, 0.5, 0.4264], ["O", "2c", 0.0753, 0.2604, 0.916], ["O", "2c", 0.6038, 0.1205, 0.1707], ["O", "2c", 0.6057, 0.3793, 0.6688], ["O", "2c", 0.6053, 0.1352, 0.6739], ["O", "2c", 0.6121, 0.3836, 0.1927]], "relaxed_in": "r²SCAN", "starting_structure": "a calculated one from the Materials Project", "slab": {"atoms": 60, "thickness_A": 17.5, "surface_cell": {"a": 4.21, "b": 11.59, "gamma": 90.0}}}, "ground_state": {"method": "r²SCAN", "program": "dft", "energy_above_hull_meV_per_atom": 31, "magnetic_order": "none"}, "notes_on_the_results": {"notes": ["As cut, the slab has an electric field inside, from a polar cut or from charge that passes between its sides, and it wasn't relaxed. Another termination of this face needn't have one. Such a field tilts a slab's levels, and makes its energy depend on its thickness. So its figures are unreliable, and none is given as a value.", "The cut breaks 8.2 Pb–O (2.40 to 2.72 Å), 6.1 Zr–O (2.07 to 2.17 Å) and 2.0 Ti–O (2.05 Å) bonds per nm², besides 4.1 Pb–O (2.94 Å) contacts, for the two new faces together."], "on_the_method": {"known_error": "None applies, since it gives no value."}}, "run_times": {"this_property": ["The learned potential PET-OMat, first guess at the structure, which DFT may not use (20 atoms): 15 s on 4 vCPUs (AMD EPYC).", "The learned potential PET-OMat, screening and relaxations of candidate slabs, 5 runs (at most 128 atoms): from 1.7 min (1 face) to 12 min (14 faces) on 16 vCPUs, summing to 22 min.", "r²SCAN single point, 25 runs: from 14 s (40 atoms, 6 k-points, cell with vacuum) to 11 min (120 atoms, 35 k-points, cell with vacuum) on 16 vCPUs (AMD EPYC), summing to 65 min.", "r²SCAN single point (200 atoms, 28 k-points, cell with vacuum): 11 min on 32 vCPUs (AMD EPYC).", "r²SCAN single point, 3 runs (20 atoms): from 17 s (50 k-points) to 26 s (48 k-points) on 4 vCPUs, summing to 61 s.", "r²SCAN relaxation in a fixed cell, 2 runs (6 k-points, cell with vacuum): 49 s (40 atoms, 11 steps) and 90 s (80 atoms, 9 steps) on 16 vCPUs (AMD EPYC).", "r²SCAN single point with band energies (80 atoms, 12 k-points, bands at 29 k-points, cell with vacuum): 2.3 min on 16 vCPUs (AMD EPYC).", "r²SCAN single point with band energies, 2 runs (20 atoms, bands at 1 k-point): 17 s (20 k-points) and 17 s (24 k-points) on 4 vCPUs (AMD EPYC).", "HSE06 single point with band energies (20 atoms, 20 k-points, bands at 5 k-points): 45 s on 16 vCPUs (AMD EPYC).", "HSE06 single point (40 atoms, 6 k-points, cell with vacuum): 18 min on 16 vCPUs (AMD EPYC).", "Together these used 35 vCPU-hours.", "These runs were for 9 cuts of its faces together."]}}